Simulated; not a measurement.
{"formula": "Na2SnGeCl6", "space_group": "R3", "property": "refractive index and optical absorption", "method": {"name": "r²SCAN+rVV10 by independent particles, moved to HSE06's gap, without excitons, local fields, phonons or spin–orbit coupling", "program": "dft", "known_error": "In our tests on 54 crystals with direct gaps over 1.2 eV, it missed the refractive index measured below the gap by 3% on average, while Abbe numbers were about a quarter too high, and absorption near the edge was often only half the measured."}, "notes": ["The onsets rest on HSE06's gap, which is too narrow in such halides, and leave out excitons, which lower a real edge and so take back part of that error. In our tests on five, that gap lay from 1.5 eV under the measured edge of absorption to 0.3 above it.", "If this is a halide perovskite, its gap with the coupling is far too narrow: in our tests by 0.5 eV with germanium, and in static cubic cells by 1.1 to 2.1 with tin and 1.5 with lead.", "Coordinates of k are in the reciprocal axes of the conventional cell.", "The remaining notes are on the crystal's structure and ground state.", "The gap of a halide in r²SCAN+rVV10 is typically 25 to 35% too narrow, by our tests."], "caution": "Some of these results are doubtful; see the notes after them.", "structure": {"cell": {"a": 7.209, "c": 18.879}, "sites": [["Na", "3a", 0, 0, 0], ["Na", "3a", 0, 0, 0.4902], ["Sn", "3a", 0, 0, 0.1873], ["Ge", "3a", 0, 0, 0.6745], ["Cl", "9b", 0.0216, 0.293, 0.1026], ["Cl", "9b", 0.0497, 0.7563, 0.6007]], "relaxed_in": "r²SCAN+rVV10", "starting_structure": "a calculated one from the Alexandria database"}, "values": {"refractive_index_at_long_wavelengths": 1.83, "electronic_permittivity": 3.34, "refractive_index_at_589_nm": 1.88, "refractive_index_at_589_nm_by_polarisation": {"across c": 1.89, "along c": 1.87}, "birefringence_at_long_wavelengths": 0.017, "birefringence_at_589_nm": 0.022, "abbe_number": 21, "onset_of_direct_absorption_at_1_per_μm_eV": 4.44, "onset_above_band_gap_eV": 0.08, "onset_of_direct_absorption_at_10_per_μm_eV": 4.59, "direct_absorption_at_589_nm_per_μm": 0, "efficiency_of_an_ideal_solar_cell_0.5_μm_thick_by_direct_absorption_percent": 0.0}, "ground_state": {"method": "r²SCAN+rVV10", "program": "dft", "energy_above_hull_meV_per_atom": 31, "magnetic_order": "none"}, "notes_on_the_results": {"notes": ["Every transition is moved up by 0.58 eV, which makes the least direct gap 4.44 eV, as in HSE06. The band gap in HSE06 is 4.36 eV, and without phonons nothing is absorbed between the two.", "The transition across r²SCAN+rVV10's least direct gap, at a point near k = (0, 0, 0.03), is allowed: its Kane energy 2|p|²/m is 2.49 eV, as a mean over polarisations (3.7 across c and 0.00 along c). That is summed over the 2 transitions within about 0.03 eV of the lowest.", "Some polarisation reaches 1 per μm at 4.44 eV, and at 4.57 eV all of them do, a spread of 0.13 eV. By axis, it is first reached at 4.44 eV across c and 4.57 eV along c.", "Up to 11 eV, the mean ε₂, smoothed by 0.1 eV, has peaks of 4.2 at 5.2 eV, 3.9 at 6.5 eV and 3.5 at 7.1 eV.", "Spin–orbit coupling, which is left out, narrows the least direct gap by 0.15 eV, and may move the onsets by as much."]}, "run_times": {"this_property": ["HSE06 single point with band energies (10 atoms, 25 k-points, bands at 4 k-points): 32 s on 16 vCPUs (Intel Xeon).", "r²SCAN+rVV10 single point with independent-particle optics (10 atoms, 4×4×4 k-mesh, 95 bands, k·p interpolation between the k-points): 26 s on 4 vCPUs (AMD EPYC).", "r²SCAN+rVV10 single point with independent-particle optics (10 atoms, 4×4×4 k-mesh, 1 k-point for the optics, 25 empty bands): 31 s on 4 vCPUs (AMD EPYC).", "Together these used 12 vCPU-minutes."]}}